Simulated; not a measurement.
{"formula": "CrSi", "space_group": "P2_13", "property": "Raman spectrum", "method": {"name": "harmonic modes at Γ, from force constants by displacements in r²SCAN", "program": "The DFT code, with our own scripts for the modes and their symmetries", "known_error": "In our tests on 8 metals, half of 23 measured Raman lines were met within 2.1%, but three were 13 to 15% off."}, "notes": ["Only a few kinds of bond are examined in naming a mode's motion, so it may also stretch others.", "The lines' areas aren't calculated.", "The magnetic order has less symmetry than the atoms, and the modes are averaged over its domains, so any splitting that it causes is left out.", "Scattering by magnons is left out.", "The k-points can move a metal's low modes far: in our tests a denser mesh raised one by half in one metal, and made a large imaginary one real in another.", "The remaining notes are on the crystal's structure and ground state.", "r²SCAN puts the magnetic metals Cr, Fe and Co too low in energy beside many of their compounds, so one that has been made can seem unstable, most of all where that element is among its competing phases.", "r²SCAN can give a metal moments that are too large, or that the real one lacks, and can choose the wrong order."], "caution": "Some of these results are doubtful; see the notes after them.", "structure": {"cell": {"a": 4.621}, "sites": [["Cr", "4a", 0.1114, 0.1114, 0.1114], ["Si", "4a", 0.4039, 0.4039, 0.4039]], "relaxed_in": "r²SCAN", "starting_structure": "a measured one from the Crystallography Open Database"}, "values": {"lines_allowed_by_symmetry": 9, "strongest_line_cm-1": null, "strongest_line_percent_of_area": null, "strongest_line_efficiency_1e-9_per_cm_per_sr": null, "total_efficiency_1e-9_per_cm_per_sr": null, "lines": [{"frequency_cm-1": 191, "symmetry": "E", "kinetic_energy_and_motion": "Si 53%, Cr 47%"}, {"frequency_cm-1": 210, "symmetry": "T", "kinetic_energy_and_motion": "Cr 57%, Si 43%"}, {"frequency_cm-1": 214, "symmetry": "T", "kinetic_energy_and_motion": "Cr 66%, Si 34%"}, {"frequency_cm-1": 306, "symmetry": "A", "kinetic_energy_and_motion": "Cr 98%"}, {"frequency_cm-1": 316, "symmetry": "T", "kinetic_energy_and_motion": "Si 58%, Cr 42%; stretches Cr–Si"}, {"frequency_cm-1": 329, "symmetry": "E", "kinetic_energy_and_motion": "Cr 53%, Si 47%; stretches Cr–Si"}, {"frequency_cm-1": 332, "symmetry": "T", "kinetic_energy_and_motion": "Si 55%, Cr 45%; stretches Cr–Si"}, {"frequency_cm-1": 401, "symmetry": "A", "kinetic_energy_and_motion": "Si 98%; stretches Cr–Si"}, {"frequency_cm-1": 452, "symmetry": "T", "kinetic_energy_and_motion": "Si 75%, Cr 25%; stretches Cr–Si"}], "optical_modes_by_where_symmetry_allows_them": {"Raman": "2A + 2E", "Raman and infrared": "5T"}}, "ground_state": {"method": "r²SCAN", "program": "dft", "energy_above_hull_meV_per_atom": 70, "magnetic_order": "ferrimagnetic", "kind_of_order_is_decided_in_this_method": false}, "notes_on_the_results": {"notes": ["In r²SCAN the crystal has no gap, so any laser would be in resonance.", "A separate calculation of its harmonic spectrum, by frozen waves, found no imaginary mode at its own wavevectors.", "The remaining notes are on the crystal's structure and ground state.", "The magnetic order is undecided, since the lowest states are too close to rank with confidence.", "In its magnetic order, a distortion strains the crystal by up to 0.7% and shifts atoms by up to 0.05 Å, which is averaged out in the structure that is given."]}, "run_times": {"this_property": ["r²SCAN finite-difference Γ-point phonons with their ground state (8 atoms, 896 k-points, spin-polarised): 13 min on 16 vCPUs (AMD EPYC)."]}}